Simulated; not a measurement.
{"series": "the reactions of one O vacancy (at O178, a vacancy of O) in a stack of amorphous SiO₂ on amorphous InGaZnO₄, by the reagent", "what_changes": "the reagent", "about": "These values are gathered from the members' own records, and the series may have further members that aren't given here. A pair of members is compared in the methods that have both. The methods disagree on it if two put it in opposite orders, each by more than any stated margin, and it's otherwise too close to tell if one is within that margin. Signs are counted likewise. A percentage is null where the mean size is within the margin. Agreement between methods doesn't show that they're right.", "quantities": [{"quantity": "the barrier from the start, in eV", "methods_and_checks": [{"for": ["H that leaves", "a proton that strips its H"], "about": "Plane-wave PAW DFT, with waves that fade out about a cutoff of 510 eV and end at 561, the one k-point (¼, ¼, ¼) and 0.01 eV of Gaussian smearing. A learned potential proposed each route, and r²SCAN and HSE06 each relaxed its ends and its elastic band, unless a member's note says otherwise. The other hybrids are single points on HSE06's path, and the other functionals on r²SCAN's. Each member has its own lowest route, so the partner atoms can differ, as well as what the series changes. A route has a start and an end. Each is this route's own local minimum, with the reactants or the products side by side, and their lowest form can lie well under it. Against 10 measured activation energies of H₂'s reaction with dangling bonds and of the H's loss, with zero-point terms, HSE06 was 0.35 eV off on average (16% of their size). That missed our marks, but beat predicting no change between like cases. The others' mean misses were: HISS 0.36 eV (17%), r²SCAN 0.39 eV (18%). At the Si and Ge of a channel, its barriers counted from H₂ in the gas were on average 0.33 eV too low (21%), and its energies to free an H atom 0.48 eV too high (18%). Some of the measured barriers count from H₂ dissolved in the oxide, which could move that first error by 0.1 eV (6%) either way. Those are all in Si, SiGe, SiC or SiO₂, and no other material's, passivant's or step's energy was checked."}, {"for": ["H₂"], "about": "Plane-wave PAW DFT, with waves that fade out about a cutoff of 510 eV and end at 561, the one k-point (¼, ¼, ¼) and 0.01 eV of Gaussian smearing. A learned potential proposed each route, and r²SCAN and HSE06 each relaxed its ends and its elastic band, unless a member's note says otherwise. The other hybrids are single points on HSE06's path, and the other functionals on r²SCAN's. Each member has its own lowest route, so the partner atoms can differ, as well as what the series changes. A route has a start and an end. Each is this route's own local minimum, with the reactants or the products side by side, and their lowest form can lie well under it. A site alone was relaxed once from the clean stack's structure, with no search for lower forms. Against 10 measured activation energies of H₂'s reaction with dangling bonds and of the H's loss, with zero-point terms, HSE06 was 0.35 eV off on average (16% of their size). That missed our marks, but beat predicting no change between like cases. The others' mean misses were: HISS 0.36 eV (17%), r²SCAN 0.39 eV (18%). At the Si and Ge of a channel, its barriers counted from H₂ in the gas were on average 0.33 eV too low (21%), and its energies to free an H atom 0.48 eV too high (18%). Some of the measured barriers count from H₂ dissolved in the oxide, which could move that first error by 0.1 eV (6%) either way. Those are all in Si, SiGe, SiC or SiO₂, and no other material's, passivant's or step's energy was checked."}], "members": [{"member": "H that leaves", "note": "The step is H in the O vacancy → the vacancy + H on a nearby anion, in a cell of charge +1. In r²SCAN another route's start, with the reactants placed otherwise, lies 0.41 eV under this one's, so the barrier from there is that much higher. The two paths differ in whether Ga11–Zn41 changes, so some of the functionals' spread may come from that.", "HSE06": 1.25, "HISS": 1.5, "r²SCAN": 1.16}, {"member": "H₂", "note": "The step is the O vacancy + H₂ → 2 H on its cations. In HSE06 and r²SCAN the program warned that an end may lie above its minimum, which would make the barrier from it too low. In HSE06 and r²SCAN an atom over 5 Å away moves by over 0.4 Å between the ends, so the energies may include a change in the stack itself. In HSE06 the path dips at least 0.07 eV under its start on that side of the top, so the barrier from that dip is higher. The two paths differ in whether Zn45–O140 and In37–O214 change, so some of the functionals' spread may come from that.", "HSE06": 0.72, "HISS": 0.74, "r²SCAN": 0.64, "r²SCAN+rVV10": 0.64, "RPBE": 0.83}, {"member": "a proton that strips its H", "note": "The step is H in the O vacancy + H on a nearby anion → the vacancy + H₂, in a cell of charge +2.", "HSE06": 1.39, "HISS": 1.52, "r²SCAN": 1.24}], "agreement": {"margin": 0.05, "all methods": {"on_each_member's_sign": {"agree": 3, "disagree": 0}, "on_each_pair's_order": {"agree": 2, "disagree": 0, "too_close_to_tell": 1}}, "HISS against HSE06": {"on_each_member's_sign": {"agree": 3, "disagree": 0}, "on_each_pair's_order": {"agree": 2, "disagree": 0, "too_close_to_tell": 1}, "mean_difference": 0.133, "mean_absolute_difference_as_percent_of_the_mean_size": 11.9, "mean_absolute_difference_in_changes_between_members_as_percent_of_their_mean_size": 34.3}, "r²SCAN against HSE06": {"on_each_member's_sign": {"agree": 3, "disagree": 0}, "on_each_pair's_order": {"agree": 3, "disagree": 0}, "mean_difference": -0.107, "mean_absolute_difference_as_percent_of_the_mean_size": 9.5, "mean_absolute_difference_in_changes_between_members_as_percent_of_their_mean_size": 10.4}}}, {"quantity": "the reverse barrier, in eV", "methods_and_checks": [{"for": ["H that leaves", "a proton that strips its H"], "about": "Plane-wave PAW DFT, with waves that fade out about a cutoff of 510 eV and end at 561, the one k-point (¼, ¼, ¼) and 0.01 eV of Gaussian smearing. A learned potential proposed each route, and r²SCAN and HSE06 each relaxed its ends and its elastic band, unless a member's note says otherwise. The other hybrids are single points on HSE06's path, and the other functionals on r²SCAN's. Each member has its own lowest route, so the partner atoms can differ, as well as what the series changes. A route has a start and an end. Each is this route's own local minimum, with the reactants or the products side by side, and their lowest form can lie well under it. Against 10 measured activation energies of H₂'s reaction with dangling bonds and of the H's loss, with zero-point terms, HSE06 was 0.35 eV off on average (16% of their size). That missed our marks, but beat predicting no change between like cases. The others' mean misses were: HISS 0.36 eV (17%), r²SCAN 0.39 eV (18%). At the Si and Ge of a channel, its barriers counted from H₂ in the gas were on average 0.33 eV too low (21%), and its energies to free an H atom 0.48 eV too high (18%). Some of the measured barriers count from H₂ dissolved in the oxide, which could move that first error by 0.1 eV (6%) either way. Those are all in Si, SiGe, SiC or SiO₂, and no other material's, passivant's or step's energy was checked."}, {"for": ["H₂"], "about": "Plane-wave PAW DFT, with waves that fade out about a cutoff of 510 eV and end at 561, the one k-point (¼, ¼, ¼) and 0.01 eV of Gaussian smearing. A learned potential proposed each route, and r²SCAN and HSE06 each relaxed its ends and its elastic band, unless a member's note says otherwise. The other hybrids are single points on HSE06's path, and the other functionals on r²SCAN's. Each member has its own lowest route, so the partner atoms can differ, as well as what the series changes. A route has a start and an end. Each is this route's own local minimum, with the reactants or the products side by side, and their lowest form can lie well under it. A site alone was relaxed once from the clean stack's structure, with no search for lower forms. Against 10 measured activation energies of H₂'s reaction with dangling bonds and of the H's loss, with zero-point terms, HSE06 was 0.35 eV off on average (16% of their size). That missed our marks, but beat predicting no change between like cases. The others' mean misses were: HISS 0.36 eV (17%), r²SCAN 0.39 eV (18%). At the Si and Ge of a channel, its barriers counted from H₂ in the gas were on average 0.33 eV too low (21%), and its energies to free an H atom 0.48 eV too high (18%). Some of the measured barriers count from H₂ dissolved in the oxide, which could move that first error by 0.1 eV (6%) either way. Those are all in Si, SiGe, SiC or SiO₂, and no other material's, passivant's or step's energy was checked."}], "members": [{"member": "H that leaves", "note": "The step is H in the O vacancy → the vacancy + H on a nearby anion, in a cell of charge +1. In r²SCAN another route's start, with the reactants placed otherwise, lies 0.41 eV under this one's, so the barrier from there is that much higher. The two paths differ in whether Ga11–Zn41 changes, so some of the functionals' spread may come from that.", "HSE06": 1.5, "HISS": 1.52, "r²SCAN": 1.35}, {"member": "H₂", "note": "The step is the O vacancy + H₂ → 2 H on its cations. In HSE06 and r²SCAN the program warned that an end may lie above its minimum, which would make the barrier from it too low. In HSE06 and r²SCAN an atom over 5 Å away moves by over 0.4 Å between the ends, so the energies may include a change in the stack itself. In HSE06 the path dips at least 0.07 eV under its start on that side of the top, so the barrier from that dip is higher. The two paths differ in whether Zn45–O140 and In37–O214 change, so some of the functionals' spread may come from that.", "HSE06": 1.31, "HISS": 1.38, "r²SCAN": 1.43, "r²SCAN+rVV10": 1.46, "RPBE": 1.39}, {"member": "a proton that strips its H", "note": "The step is H in the O vacancy + H on a nearby anion → the vacancy + H₂, in a cell of charge +2.", "HSE06": 0.31, "HISS": 0.38, "r²SCAN": 0.28}], "agreement": {"margin": 0.05, "all methods": {"on_each_member's_sign": {"agree": 3, "disagree": 0}, "on_each_pair's_order": {"agree": 2, "disagree": 1}}, "HISS against HSE06": {"on_each_member's_sign": {"agree": 3, "disagree": 0}, "on_each_pair's_order": {"agree": 3, "disagree": 0}, "mean_difference": 0.0533, "mean_absolute_difference_as_percent_of_the_mean_size": 5.1, "mean_absolute_difference_in_changes_between_members_as_percent_of_their_mean_size": 4.2}, "r²SCAN against HSE06": {"on_each_member's_sign": {"agree": 3, "disagree": 0}, "on_each_pair's_order": {"agree": 2, "disagree": 1}, "mean_difference": -0.02, "mean_absolute_difference_as_percent_of_the_mean_size": 9.6, "mean_absolute_difference_in_changes_between_members_as_percent_of_their_mean_size": 22.7}}}, {"quantity": "the reaction energy, in eV", "methods_and_checks": [{"for": ["H that leaves", "a proton that strips its H"], "about": "Plane-wave PAW DFT, with waves that fade out about a cutoff of 510 eV and end at 561, the one k-point (¼, ¼, ¼) and 0.01 eV of Gaussian smearing. A learned potential proposed each route, and r²SCAN and HSE06 each relaxed its ends and its elastic band, unless a member's note says otherwise. The other hybrids are single points on HSE06's path, and the other functionals on r²SCAN's. Each member has its own lowest route, so the partner atoms can differ, as well as what the series changes. A route has a start and an end. Each is this route's own local minimum, with the reactants or the products side by side, and their lowest form can lie well under it. Against 10 measured activation energies of H₂'s reaction with dangling bonds and of the H's loss, with zero-point terms, HSE06 was 0.35 eV off on average (16% of their size). That missed our marks, but beat predicting no change between like cases. The others' mean misses were: HISS 0.36 eV (17%), r²SCAN 0.39 eV (18%). At the Si and Ge of a channel, its barriers counted from H₂ in the gas were on average 0.33 eV too low (21%), and its energies to free an H atom 0.48 eV too high (18%). Some of the measured barriers count from H₂ dissolved in the oxide, which could move that first error by 0.1 eV (6%) either way. Those are all in Si, SiGe, SiC or SiO₂, and no other material's, passivant's or step's energy was checked."}, {"for": ["H₂"], "about": "Plane-wave PAW DFT, with waves that fade out about a cutoff of 510 eV and end at 561, the one k-point (¼, ¼, ¼) and 0.01 eV of Gaussian smearing. A learned potential proposed each route, and r²SCAN and HSE06 each relaxed its ends and its elastic band, unless a member's note says otherwise. The other hybrids are single points on HSE06's path, and the other functionals on r²SCAN's. Each member has its own lowest route, so the partner atoms can differ, as well as what the series changes. A route has a start and an end. Each is this route's own local minimum, with the reactants or the products side by side, and their lowest form can lie well under it. A site alone was relaxed once from the clean stack's structure, with no search for lower forms. Against 10 measured activation energies of H₂'s reaction with dangling bonds and of the H's loss, with zero-point terms, HSE06 was 0.35 eV off on average (16% of their size). That missed our marks, but beat predicting no change between like cases. The others' mean misses were: HISS 0.36 eV (17%), r²SCAN 0.39 eV (18%). At the Si and Ge of a channel, its barriers counted from H₂ in the gas were on average 0.33 eV too low (21%), and its energies to free an H atom 0.48 eV too high (18%). Some of the measured barriers count from H₂ dissolved in the oxide, which could move that first error by 0.1 eV (6%) either way. Those are all in Si, SiGe, SiC or SiO₂, and no other material's, passivant's or step's energy was checked."}], "members": [{"member": "H that leaves", "note": "The step is H in the O vacancy → the vacancy + H on a nearby anion, in a cell of charge +1. In r²SCAN another route's start, with the reactants placed otherwise, lies 0.41 eV under this one's, so the barrier from there is that much higher. The two paths differ in whether Ga11–Zn41 changes, so some of the functionals' spread may come from that.", "HSE06": -0.25, "HISS": -0.02, "r²SCAN": -0.19}, {"member": "H₂", "note": "The step is the O vacancy + H₂ → 2 H on its cations. In HSE06 and r²SCAN the program warned that an end may lie above its minimum, which would make the barrier from it too low. In HSE06 and r²SCAN an atom over 5 Å away moves by over 0.4 Å between the ends, so the energies may include a change in the stack itself. In HSE06 the path dips at least 0.07 eV under its start on that side of the top, so the barrier from that dip is higher. The two paths differ in whether Zn45–O140 and In37–O214 change, so some of the functionals' spread may come from that.", "HSE06": -0.59, "HISS": -0.64, "r²SCAN": -0.78, "r²SCAN+rVV10": -0.82, "RPBE": -0.56}, {"member": "a proton that strips its H", "note": "The step is H in the O vacancy + H on a nearby anion → the vacancy + H₂, in a cell of charge +2.", "HSE06": 1.08, "HISS": 1.14, "r²SCAN": 0.96}], "agreement": {"margin": 0.05, "all methods": {"on_each_member's_sign": {"agree": 2, "disagree": 0, "too_close_to_tell": 1}, "on_each_pair's_order": {"agree": 3, "disagree": 0}}, "HISS against HSE06": {"on_each_member's_sign": {"agree": 2, "disagree": 0, "too_close_to_tell": 1}, "on_each_pair's_order": {"agree": 3, "disagree": 0}, "mean_difference": 0.08, "mean_absolute_difference_as_percent_of_the_mean_size": 17.7, "mean_absolute_difference_in_changes_between_members_as_percent_of_their_mean_size": 16.8}, "r²SCAN against HSE06": {"on_each_member's_sign": {"agree": 3, "disagree": 0}, "on_each_pair's_order": {"agree": 3, "disagree": 0}, "mean_difference": -0.0833, "mean_absolute_difference_as_percent_of_the_mean_size": 19.3, "mean_absolute_difference_in_changes_between_members_as_percent_of_their_mean_size": 15.0}}}]}